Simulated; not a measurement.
{"formula": "KGdP4O12", "space_group": "P2_1/c", "property": "Bader charges", "method": {"name": "r²SCAN, with Bader's analysis of the density", "program": "our DFT code", "known_error": "In our tests on over 100 crystals, our DFT code's and VASP's mean charges of an element differed by 0.01 e in the median, and by about 0.3 e at most, in perchlorates, where our DFT code's match a calculation with all the electrons."}, "notes": ["Sites are numbered by element in the order of the structure's list, and are given only where an element's atoms differ by 0.05 e or more.", "A Bader charge is not an oxidation state: in a salt it's usually smaller, and in an alloy it also counts how the atoms share the space.", "Our own script averages the atoms' charges, and gives any maximum of the density on a bond between two like atoms of a non-metal or metalloid to those atoms.", "The remaining notes are on the crystal's structure and ground state.", "The gap in r²SCAN is typically 20 to 30% too narrow, by our tests.", "r²SCAN can choose the wrong magnetic order, or give one to a crystal that really has none."], "caution": "The crystal's structure or ground state is in some doubt; see the notes after the results.", "values": {"mean_charges_e": {"K": 0.91, "Gd": 2.36, "P": 3.87, "O": -1.56}, "charges_of_unlike_sites_e": {"O1": -1.59, "O2": -1.55, "O3": -1.55, "O4": -1.61, "O5": -1.54, "O6": -1.61, "O7": -1.61, "O8": -1.54, "O9": -1.54, "O10": -1.54, "O11": -1.55, "O12": -1.55}, "mean_basin_volumes_Å3": {"K": 21.4, "Gd": 14.0, "P": 2.9, "O": 15.9}}, "structure": {"cell": {"a": 10.387, "b": 8.987, "c": 12.766, "beta": 125.55}, "sites": [["K", "4e", 0.2527, 0.0719, 0.0439], ["Gd", "4e", 0.315, 0.7281, 0.8149], ["P", "4e", 0.0186, 0.0223, 0.2689], ["P", "4e", 0.1968, 0.6052, 0.0195], ["P", "4e", 0.3191, 0.1698, 0.3587], ["P", "4e", 0.3865, 0.0956, 0.7401], ["O", "4e", 0.0346, 0.5469, 0.8922], ["O", "4e", 0.0622, 0.5893, 0.7078], ["O", "4e", 0.1417, 0.59, 0.314], ["O", "4e", 0.1482, 0.1532, 0.3319], ["O", "4e", 0.1609, 0.7064, 0.0918], ["O", "4e", 0.2631, 0.0514, 0.5929], ["O", "4e", 0.274, 0.2083, 0.7503], ["O", "4e", 0.3002, 0.6585, 0.9823], ["O", "4e", 0.3635, 0.0308, 0.3235], ["O", "4e", 0.4234, 0.2381, 0.4886], ["O", "4e", 0.4267, 0.5361, 0.3248], ["O", "4e", 0.4814, 0.6821, 0.7441]], "relaxed_in": "r²SCAN", "starting_structure": "a measured one from the Crystallography Open Database"}, "ground_state": {"method": "r²SCAN", "program": "our DFT code", "energy_above_hull_meV_per_atom": 0, "magnetic_order": "ferromagnetic", "kind_of_order_is_decided_in_this_method": false}, "notes_on_the_results": {"notes": ["The basins leave out 2% of the cell, where the density is under 0.001 electrons per bohr³.", "The remaining notes are on the crystal's structure and ground state.", "The magnetic order is undecided, since the lowest states are too close to rank with confidence."]}, "run_times": {"this_property": ["Our DFT code, r²SCAN single point with Bader charges (72 atoms, 48 k-points, spin-polarised): 5.2 min on 16 vCPUs (Intel Xeon)."]}}